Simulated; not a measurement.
{"formula": "Fe7Ge4", "space_group": "P-6m2", "property": "electric field gradients and quadrupole couplings", "method": {"name": "r²SCAN", "program": "dft", "known_error": "In our tests on 74 crystals, none a known magnet or with a U, 83 quadrupole couplings lay typically 10% from the measured ones, but small ones can be far off, and in four salts with nearly degenerate d orbitals Fe's Mössbauer splittings were mostly 1.6 to 3 times too large."}, "notes": ["The gradients are for atoms at rest. Vzz is the tensor's principal value of largest size. A coupling is the size of eQVzz/h, for the isotope's tabulated quadrupole moment Q (Stone, IAEA, INDC(NDS)-0833, 2021). A site's number counts its element's sites in the structure's order.", "The gradients are those of the magnetic state, whose order, uneven filling of the orbitals or slight distortion can give a site a gradient or an asymmetry that the structure's symmetry forbids. Where it makes a site's atoms differ, the largest is given. An NQR line leaves out the hyperfine field of that order, which would split it.", "The remaining notes are on the crystal's structure and ground state.", "r²SCAN puts the magnetic metals Cr, Fe and Co too low in energy beside many of their compounds, so one that has been made can seem unstable, most of all where that element is among its competing phases.", "r²SCAN can give a metal moments that are too large, or that the real one lacks, and can choose the wrong order."], "caution": "Some of these results are doubtful; see the notes after them.", "structure": {"cell": {"a": 4.08, "c": 10.004}, "sites": [["Fe", "1a", 0, 0, 0], ["Fe", "2h", "1/3", "2/3", 0.1243], ["Fe", "2h", "1/3", "2/3", 0.3719], ["Fe", "2i", "2/3", "1/3", 0.2634], ["Ge", "1e", "2/3", "1/3", 0], ["Ge", "1f", "2/3", "1/3", 0.5], ["Ge", "2g", 0, 0, 0.2519]], "relaxed_in": "r²SCAN", "starting_structure": "a calculated one from the Alexandria database"}, "values": {"sites": {"Fe1": {"Vzz_1e21_V_per_m2": 1.69, "asymmetry": 0.0}, "Fe2": {"Vzz_1e21_V_per_m2": -4.96, "asymmetry": 0.0}, "Fe3": {"Vzz_1e21_V_per_m2": -6.67, "asymmetry": 0.0}, "Fe4": {"Vzz_1e21_V_per_m2": 5.13, "asymmetry": 0.0}, "Ge1": {"Vzz_1e21_V_per_m2": 9.19, "asymmetry": 0.0, "Vzz_axis": "along c (towards a neighbouring Fe)", "isotope": "73Ge", "quadrupole_coupling_size_MHz": 43.6, "highest_NQR_line_MHz": 7.26}, "Ge2": {"Vzz_1e21_V_per_m2": -8.73, "asymmetry": 0.0, "Vzz_axis": "along c (towards a neighbouring Fe)", "isotope": "73Ge", "quadrupole_coupling_size_MHz": 41.4, "highest_NQR_line_MHz": 6.9}, "Ge3": {"Vzz_1e21_V_per_m2": 11.1, "asymmetry": 0.0, "Vzz_axis": "along c (towards a neighbouring Fe)", "isotope": "73Ge", "quadrupole_coupling_size_MHz": 52.4, "highest_NQR_line_MHz": 8.73}}}, "ground_state": {"method": "r²SCAN", "program": "dft", "energy_above_hull_meV_per_atom": 108, "magnetic_order": "ferromagnetic"}, "notes_on_the_results": {"notes": ["By Löwdin's projections, Ge1's p orbital along the axis of Vzz holds 1.05 electrons, and the two across it 1.15 each on average; Ge2's p orbital along the axis of Vzz holds 1.08 electrons, and the two across it 1.04 each on average; Ge3's p orbital along the axis of Vzz holds 0.95 electrons, and the two across it 1.15 each on average. These counts move charge from anions to cations, so they compare only between sites with like neighbours, and to about 0.03 electron. In our tests an imbalance of under 0.2 electron followed the gradient poorly.", "At Fe1, Fe2, Fe3 and Fe4, a coarser mesh of k-points may change the gradient by up to a quarter, or by 0.04 × 10²¹ V/m² where it is small.", "The remaining notes are on the crystal's structure and ground state.", "Another structure of this formula, one from the Materials Project in space group P6_3/mmc, lies 15 meV per atom below the crystal."]}, "run_times": {"this_property": ["r²SCAN single point with electric field gradients (11 atoms, 1,792 k-points, spin-polarised): 57 s on 16 vCPUs (AMD EPYC).", "r²SCAN single point with electric field gradients (11 atoms, 720 k-points, spin-polarised): 1.9 min on 4 vCPUs (AMD EPYC).", "r²SCAN single point (11 atoms, 720 k-points, spin-polarised): 2.1 min on 4 vCPUs (AMD EPYC).", "Together these used 31 vCPU-minutes."]}}